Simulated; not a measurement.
{"molecule": "WO(NMe2)2", "what": "The cross section and rate for the ionisation of bis(dimethylamido)oxotungsten by electrons, with its polarisability, in the gas", "formula": "C4H12N2OW", "ligands": {"NMe2": "dimethylamido"}, "about": "Each species is calculated as one molecule in vacuum, in its lowest form found. Molecules are chosen to fill series, and some have never been made.", "series": ["The ions of W(O)X2, in the gas", "The ions of WOₙ(NMe2)2, in the gas", "The ions of WO(NMe2)ₙ, in the gas"], "method": {"structure": "The lowest form found of the neutral, a singlet, from starts that the learned potential OrbMol-v2 proposed. It was relaxed in ωB97X-D3(BJ), in PySCF.", "cross_section": "The binary-encounter-Bethe (BEB) model of Kim and Rudd (Phys. Rev. A 50, 3954), a formula with no fitted constant, on the binding and kinetic energies of Hartree–Fock orbitals from PySCF 2.15.1. Those are in def2-TZVP. The level with the largest share (99%) of the orbital that ωB97X-D3(BJ)'s ion lacks is moved to ωB97M-V's vertical ionisation energy, as is any that lies above that, and the others keep Hartree–Fock's energies, which are often too deep. The rates depend strongly on those levels, so they're rougher than the peak. It's the total over all the ions that a collision gives, but leaves out excitation followed by autoionisation. Orbitals of like energies are listed together. Atoms beyond Ne have that basis uncontracted, and SBKJC core potentials, after Huo and Kim (Chem. Phys. Lett. 319, 576). Ionisation from those cores is left out.", "on_G₀W₀'s_levels": "The same sum, on ωB97X-D3(BJ)'s orbitals in that basis, with their binding energies from PySCF's G₀W₀ (density-fitted, by analytic continuation), and with no level moved. Each estimates a band of the photoelectron spectrum, without spin–orbit coupling, though beyond about 20 eV a real band often breaks up into satellites. Levels that DFT puts deeper than 40 eV only keep DFT's energies, and are marked so. A level's make-up is Löwdin's, in the free atoms' orbitals.", "dipole_and_polarisability": "ωB97M-V without its VV10 term, in PySCF, with all electrons in x2c-TZVPPall and diffuse functions. The polarisability is the electronic part alone, from the dipole in small static fields."}, "checks_against_measurements": ["On 1 measured peak cross section of a transition metal's compound, BEB on Hartree–Fock's levels is off by 0.30 Å² (2.0%), but that is too few to judge. BEB on G₀W₀'s levels is off by 9.7%.", "The rates, and the cross sections away from the peak, aren't checked.", "On 23 measured first photoelectron bands of transition metals' compounds (mostly closed shells), G₀W₀ is off by a mean of 0.25 eV (2.6%) and at most 0.7 eV, which passes the limit of 5% that was set beforehand. Their deeper levels aren't checked.", "On 16 measured polarisabilities (of hydrides, halides, three metallocenes and OsO4), ωB97M-V is off by a mean of 0.31 Å³ (3.6%), which passes the limit of 6% that was set beforehand, as do its trends. It had no case like this one, so this counts as unchecked."], "vertical_ionisation_energy_eV": {"ωB97M-V": 6.51, "PBE0-D3(BJ)": 6.27, "r²SCAN-D4": 6.15, "B2GP-PLYP-D3(BJ)": 6.32}, "Hartree–Fock_orbitals_[binding_eV,kinetic_eV,electrons]": [[7.7, 33.6, 2, "moved to the ionisation energy"], [10.0, 40.1, 2], [10.7, 38.7, 2], [12.0, 52.9, 2], [13.1, 52.4, 2], [14.0, 54.2, 2], [14.1, 47.4, 2], [14.2, 36.3, 2], [14.5, 42.7, 2], [14.7, 34.6, 2], [15.1, 27.6, 4], [16.9, 34.4, 4], [17.3, 26.3, 4], [17.5, 32.1, 2], [18.3, 30.5, 2], [23.1, 40.5, 4], [26.4, 37.0, 4], [32.4, 72.1, 2], [32.6, 48.1, 2], [33.1, 57.0, 2], [54.2, 49.9, 4], [55.2, 49.0, 2], [94.7, 36.7, 2], [306.6, 436.0, 8], [423.6, 601.9, 4], [558.7, 794.6, 2]], "BEB_cross_section_Å²": {"8 eV": 0.534, "10 eV": 1.21, "12 eV": 2.12, "15 eV": 3.82, "20 eV": 8.03, "30 eV": 14.6, "50 eV": 20.1, "70 eV": 21.4, "100 eV": 21.1, "200 eV": 16.9, "500 eV": 10.1, "1000 eV": 6.13}, "its_peak": {"eV": 76, "Å²": 21.5}, "BEB_rate_coefficient_for_Maxwellian_electrons_m³_per_s": {"kT = 2 eV": {"value": 1.5e-15, "with_the_methods'_highest_and_lowest_ionisation_energies": [1.5e-15, 1.9e-15]}, "kT = 3 eV": {"value": 7.3e-15, "with_the_methods'_highest_and_lowest_ionisation_energies": [7.3e-15, 8.4e-15]}, "kT = 5 eV": {"value": 3.4e-14, "with_the_methods'_highest_and_lowest_ionisation_energies": [3.4e-14, 3.7e-14]}, "kT = 10 eV": {"value": 1.5e-13, "with_the_methods'_highest_and_lowest_ionisation_energies": [1.5e-13, 1.6e-13]}}, "on_G₀W₀'s_levels": {"G₀W₀_levels_[binding_eV,kinetic_eV,electrons,make-up]": [[6.3, 31.5, 2, "64% W 5d, 32% W 6s"], [9.0, 41.7, 2, "69% N 2p"], [9.8, 39.9, 2, "52% N 2p, 24% W 5d"], [10.7, 55.2, 2, "50% O 2p, 26% N 2p"], [11.7, 54.0, 2, "72% O 2p, 25% W 5d"], [12.1, 65.3, 2, "71% O 2p"], [12.8, 39.7, 2, "32% C 2p, 30% N 2p"], [13.2, 40.2, 4, "36% C 2p, 22% H 1s"], [13.8, 34.0, 2, "51% C 2p, 32% H 1s"], [14.3, 28.3, 4, "59% C 2p, 38% H 1s"], [15.7, 35.2, 4, "46% C 2p, 28% N 2p"], [16.0, 26.8, 4, "51% C 2p, 24% H 1s"], [16.1, 32.7, 2, "44% C 2p, 24% N 2p"], [16.7, 30.6, 2, "42% C 2p, 27% N 2p"], [20.5, 41.6, 4, "30% H 1s, 24% C 2s"], [23.3, 38.2, 4, "48% C 2s, 31% H 1s"], [26.9, 81.4, 2, "76% O 2s"], [27.9, 49.4, 4, "42% N 2s, 24% C 2s"], [48.6, 50.0, 4, "98% W 5p", "DFT's"], [49.6, 49.1, 2, "94% W 5p", "DFT's"], [84.6, 37.2, 2, "96% W 5s", "DFT's"], [280.6, 435.5, 8, "99% C 1s", "DFT's"], [392.6, 601.4, 4, "100% N 1s", "DFT's"], [522.5, 793.9, 2, "100% O 1s", "DFT's"]], "BEB_cross_section_Å²": {"8 eV": 0.658, "10 eV": 1.55, "12 eV": 2.79, "15 eV": 5.26, "20 eV": 10.4, "30 eV": 17.7, "50 eV": 23.6, "70 eV": 24.8, "100 eV": 24.1, "200 eV": 19.1, "500 eV": 11.3, "1000 eV": 6.83}, "its_peak": {"eV": 72, "Å²": 24.8}, "BEB_rate_coefficient_for_Maxwellian_electrons_m³_per_s": {"kT = 2 eV": 1.9e-15, "kT = 3 eV": 9.5e-15, "kT = 5 eV": 4.4e-14, "kT = 10 eV": 1.9e-13}, "agreement": "Its first level, at 6.35 eV, is 2% below ωB97M-V's vertical ionisation energy without its spin–orbit shift. Its peak is 15% above that on Hartree–Fock's levels, and its rate at kT = 3 eV is 31% above theirs."}, "in_ωB97M-V": {"dipole_moment_D": 4.06, "mean_polarisability_Å³": 18.3}, "atoms_in_ωB97X-D3(BJ)_Å": "W 0.000 0.000 0.000; O 1.327 0.482 0.924; C 1.064 1.503 -2.326; N -0.008 0.660 -1.806; C -1.042 0.394 -2.791; H 1.824 1.680 -1.554; H 0.663 2.479 -2.653; H 1.550 1.018 -3.191; H -0.622 -0.127 -3.670; H -1.511 1.334 -3.131; H -1.833 -0.243 -2.369; C -1.066 -1.525 2.311; N -1.261 -1.121 0.922; C -2.484 -1.655 0.348; H -1.905 -1.171 2.937; H -1.013 -2.625 2.389; H -0.134 -1.103 2.708; H -2.601 -1.334 -0.698; H -2.475 -2.760 0.362; H -3.367 -1.305 0.910", "run_times": ["ωB97X-D3(BJ) relaxations of a neutral species, with its vibrations, and its single points in four functionals and with spin–orbit coupling, and its ions at that structure, its Hartree–Fock orbitals and its dipole in small fields, in PySCF (20 atoms): 1,858 s on 8 vCPUs (AMD EPYC).", "ωB97X-D3(BJ) single points of a neutral and its cation, with the neutral's Hartree–Fock orbitals and G0W0 levels, in PySCF (20 atoms): 256 s on 8 vCPUs (AMD EPYC)."]}